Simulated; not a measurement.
{"series": "A molecule breaks one of a surface atom's bonds (the etchant: HF; the proton's relay: NH₃; the atom's end groups: H; the atom's bonds to the solid: 3; the kind of bond: an end group's)", "what_changes": "the surface and its site", "about": "These values are gathered from the members' own records, and the series may have further members that aren't given here. A pair of members is compared in the methods that have both. The methods disagree on it if two put it in opposite orders, each by more than any stated margin, and it's otherwise too close to tell if one is within that margin. Signs are counted likewise. A percentage is null where the mean size is within the margin. Agreement between methods doesn't show that they're right.", "quantities": [{"quantity": "the barrier from the lowest earlier minimum on the surface to the saddle, in eV", "methods_and_checks": ["Plane-wave PAW DFT on slabs in VASP 6.6.1, with no zero-point terms. A learned potential proposed the structures, r²SCAN+rVV10 converged them, and any other method is a single point on those. Where 17 saddles from the same search were set against experiments, mostly for small molecules on silicon and metals, r²SCAN+rVV10's energy from the gas was off by 0.38 eV on average (70% of their mean size), and too low in 16. Against seven measured activation energies of eliminations from silanes, halodisilanes and germanes in the gas, r²SCAN+rVV10 with zero-point terms was off by 0.18 eV on average (8%), and missed our mark on the changes between like reactions (0.28 eV off, or about 100% of their mean size). On those molecules ωB97M-V (7%) and CCSD(T) (5%) met our marks. The highest step of one atom's removal didn't predict the measured activation energies of eight whole etches of Si and SiO₂, and missed our mark. Three of those, all by halogens or their atoms, had a stage for which no path to a stable product was found, and the other five were off by 0.8 eV on average (about 80%). These checks, and any counts of repeated searches, are from calculations in our DFT code, another code. The quickest 26 of 28 steps that were searched afresh in both codes had the same sort of outcome, though in one a search found only a part of the path. Their r²SCAN+rVV10 barriers and other energies differed by a mean 0.018 eV (under 2%), and by at most 0.05 eV but for two reaction energies (0.13 and 0.28 eV), whose searches probably found different products. The other 2 weren't compared. RPBE has no dispersion term, so can put a state that dispersion binds, as it does a large adsorbed molecule, far too high. The methods' agreement is therefore also counted without it. A value “on a cluster” is a hybrid's on the slab, corrected to the named method on a cluster that is cut from it, and so isn't independent of that hybrid's."], "members": [{"member": "Ge(100)-(2×1), with one H on each dimer atom; site 1; (*Ge)₂(*GeH)GeH; bond to H", "r²SCAN+rVV10": 1.24, "CCSD(T) on a cluster": 1.58, "HSE06-D3(BJ)": 1.34, "rev-vdW-DF2": 1.13, "RPBE": 1.09, "ωB97M-V on a cluster": 1.49}, {"member": "Ge(110), with one H on each top Ge atom; site 1; (*Ge)(*GeH)₂GeH; bond to H", "r²SCAN+rVV10": 1.33, "CCSD(T) on a cluster": 1.81, "HSE06-D3(BJ)": 1.52, "rev-vdW-DF2": 1.3, "RPBE": 1.62, "ωB97M-V on a cluster": 1.67}, {"member": "Ge(111), with one H on each top Ge atom; site 1; (*Ge)₃GeH; bond to H", "r²SCAN+rVV10": 1.22, "CCSD(T) on a cluster": 1.64, "HSE06-D3(BJ)": 1.38, "rev-vdW-DF2": 1.14, "RPBE": 1.32, "ωB97M-V on a cluster": 1.51}, {"member": "Si(110), with one H on each top Si atom; site 1; (*Si)(*SiH)₂SiH; bond to H", "r²SCAN+rVV10": 0.8, "CCSD(T) on a cluster": 1.14, "HSE06-D3(BJ)": 0.95, "rev-vdW-DF2": 0.84, "RPBE": 1.15, "ωB97M-V on a cluster": 1.05}, {"member": "α-cristobalite SiO₂(101) with 4.9 Si–H per nm²; site 1; (*O)₃SiH; bond to H", "note": "Only a later part of the step has a saddle."}, {"member": "β-Si₃N₄(0001) with 6.0 Si–H and 6.0 NH per nm²; site 1; (*N)₂(*NH)SiH; bond to H", "note": "Only a part of the step has a saddle."}], "agreement": {"margin": 0.03, "all methods but CCSD(T) on a cluster and RPBE and ωB97M-V on a cluster": {"on_each_member's_sign": {"agree": 4, "disagree": 0}, "on_each_pair's_order": {"agree": 5, "disagree": 0, "too_close_to_tell": 1}}, "all methods": {"on_each_member's_sign": {"agree": 4, "disagree": 0}, "on_each_pair's_order": {"agree": 4, "disagree": 1, "too_close_to_tell": 1}}, "HSE06-D3(BJ) against r²SCAN+rVV10": {"on_each_member's_sign": {"agree": 4, "disagree": 0}, "on_each_pair's_order": {"agree": 5, "disagree": 0, "too_close_to_tell": 1}, "mean_difference": 0.15, "mean_absolute_difference_as_percent_of_the_mean_size": 13.1, "mean_absolute_difference_in_changes_between_members_as_percent_of_their_mean_size": 17.4}, "rev-vdW-DF2 against r²SCAN+rVV10": {"on_each_member's_sign": {"agree": 4, "disagree": 0}, "on_each_pair's_order": {"agree": 5, "disagree": 0, "too_close_to_tell": 1}, "mean_difference": -0.045, "mean_absolute_difference_as_percent_of_the_mean_size": 5.7, "mean_absolute_difference_in_changes_between_members_as_percent_of_their_mean_size": 31.1}, "CCSD(T) on a cluster against r²SCAN+rVV10": {"on_each_member's_sign": {"agree": 4, "disagree": 0}, "on_each_pair's_order": {"agree": 5, "disagree": 0, "too_close_to_tell": 1}, "mean_difference": 0.395, "mean_absolute_difference_as_percent_of_the_mean_size": 34.4, "mean_absolute_difference_in_changes_between_members_as_percent_of_their_mean_size": 31.1}, "RPBE against r²SCAN+rVV10": {"on_each_member's_sign": {"agree": 4, "disagree": 0}, "on_each_pair's_order": {"agree": 4, "disagree": 1, "too_close_to_tell": 1}, "mean_difference": 0.148, "mean_absolute_difference_as_percent_of_the_mean_size": 19.4, "mean_absolute_difference_in_changes_between_members_as_percent_of_their_mean_size": 105.0}, "ωB97M-V on a cluster against r²SCAN+rVV10": {"on_each_member's_sign": {"agree": 4, "disagree": 0}, "on_each_pair's_order": {"agree": 5, "disagree": 0, "too_close_to_tell": 1}, "mean_difference": 0.282, "mean_absolute_difference_as_percent_of_the_mean_size": 24.6, "mean_absolute_difference_in_changes_between_members_as_percent_of_their_mean_size": 19.3}}}, {"quantity": "the largest rise on the whole way from the reactants to the products, any desorption included, in eV", "methods_and_checks": ["Plane-wave PAW DFT on slabs in VASP 6.6.1, with no zero-point terms. A learned potential proposed the structures, r²SCAN+rVV10 converged them, and any other method is a single point on those. Where 17 saddles from the same search were set against experiments, mostly for small molecules on silicon and metals, r²SCAN+rVV10's energy from the gas was off by 0.38 eV on average (70% of their mean size), and too low in 16. Against seven measured activation energies of eliminations from silanes, halodisilanes and germanes in the gas, r²SCAN+rVV10 with zero-point terms was off by 0.18 eV on average (8%), and missed our mark on the changes between like reactions (0.28 eV off, or about 100% of their mean size). On those molecules ωB97M-V (7%) and CCSD(T) (5%) met our marks. The highest step of one atom's removal didn't predict the measured activation energies of eight whole etches of Si and SiO₂, and missed our mark. Three of those, all by halogens or their atoms, had a stage for which no path to a stable product was found, and the other five were off by 0.8 eV on average (about 80%). These checks, and any counts of repeated searches, are from calculations in our DFT code, another code. The quickest 26 of 28 steps that were searched afresh in both codes had the same sort of outcome, though in one a search found only a part of the path. Their r²SCAN+rVV10 barriers and other energies differed by a mean 0.018 eV (under 2%), and by at most 0.05 eV but for two reaction energies (0.13 and 0.28 eV), whose searches probably found different products. The other 2 weren't compared. RPBE has no dispersion term, so can put a state that dispersion binds, as it does a large adsorbed molecule, far too high. The methods' agreement is therefore also counted without it. A value “on a cluster” is a hybrid's on the slab, corrected to the named method on a cluster that is cut from it, and so isn't independent of that hybrid's."], "members": [{"member": "Ge(100)-(2×1), with one H on each dimer atom; site 1; (*Ge)₂(*GeH)GeH; bond to H", "r²SCAN+rVV10": 1.24, "CCSD(T) on a cluster": 1.58, "HSE06-D3(BJ)": 1.34, "rev-vdW-DF2": 1.13, "RPBE": 1.09, "ωB97M-V on a cluster": 1.49}, {"member": "Ge(110), with one H on each top Ge atom; site 1; (*Ge)(*GeH)₂GeH; bond to H", "r²SCAN+rVV10": 1.33, "CCSD(T) on a cluster": 1.81, "HSE06-D3(BJ)": 1.52, "rev-vdW-DF2": 1.3, "RPBE": 1.62, "ωB97M-V on a cluster": 1.67}, {"member": "Ge(111), with one H on each top Ge atom; site 1; (*Ge)₃GeH; bond to H", "r²SCAN+rVV10": 1.22, "CCSD(T) on a cluster": 1.64, "HSE06-D3(BJ)": 1.38, "rev-vdW-DF2": 1.14, "RPBE": 1.32, "ωB97M-V on a cluster": 1.51}, {"member": "Si(110), with one H on each top Si atom; site 1; (*Si)(*SiH)₂SiH; bond to H", "r²SCAN+rVV10": 0.8, "CCSD(T) on a cluster": 1.14, "HSE06-D3(BJ)": 0.95, "rev-vdW-DF2": 0.84, "RPBE": 1.15, "ωB97M-V on a cluster": 1.05}, {"member": "α-cristobalite SiO₂(101) with 4.9 Si–H per nm²; site 1; (*O)₃SiH; bond to H", "note": "Only a later part of the step has a saddle."}, {"member": "β-Si₃N₄(0001) with 6.0 Si–H and 6.0 NH per nm²; site 1; (*N)₂(*NH)SiH; bond to H", "note": "Only a part of the step has a saddle."}], "agreement": {"margin": 0.03, "all methods but CCSD(T) on a cluster and RPBE and ωB97M-V on a cluster": {"on_each_member's_sign": {"agree": 4, "disagree": 0}, "on_each_pair's_order": {"agree": 5, "disagree": 0, "too_close_to_tell": 1}}, "all methods": {"on_each_member's_sign": {"agree": 4, "disagree": 0}, "on_each_pair's_order": {"agree": 4, "disagree": 1, "too_close_to_tell": 1}}, "HSE06-D3(BJ) against r²SCAN+rVV10": {"on_each_member's_sign": {"agree": 4, "disagree": 0}, "on_each_pair's_order": {"agree": 5, "disagree": 0, "too_close_to_tell": 1}, "mean_difference": 0.15, "mean_absolute_difference_as_percent_of_the_mean_size": 13.1, "mean_absolute_difference_in_changes_between_members_as_percent_of_their_mean_size": 17.4}, "rev-vdW-DF2 against r²SCAN+rVV10": {"on_each_member's_sign": {"agree": 4, "disagree": 0}, "on_each_pair's_order": {"agree": 5, "disagree": 0, "too_close_to_tell": 1}, "mean_difference": -0.045, "mean_absolute_difference_as_percent_of_the_mean_size": 5.7, "mean_absolute_difference_in_changes_between_members_as_percent_of_their_mean_size": 31.1}, "CCSD(T) on a cluster against r²SCAN+rVV10": {"on_each_member's_sign": {"agree": 4, "disagree": 0}, "on_each_pair's_order": {"agree": 5, "disagree": 0, "too_close_to_tell": 1}, "mean_difference": 0.395, "mean_absolute_difference_as_percent_of_the_mean_size": 34.4, "mean_absolute_difference_in_changes_between_members_as_percent_of_their_mean_size": 31.1}, "RPBE against r²SCAN+rVV10": {"on_each_member's_sign": {"agree": 4, "disagree": 0}, "on_each_pair's_order": {"agree": 4, "disagree": 1, "too_close_to_tell": 1}, "mean_difference": 0.148, "mean_absolute_difference_as_percent_of_the_mean_size": 19.4, "mean_absolute_difference_in_changes_between_members_as_percent_of_their_mean_size": 105.0}, "ωB97M-V on a cluster against r²SCAN+rVV10": {"on_each_member's_sign": {"agree": 4, "disagree": 0}, "on_each_pair's_order": {"agree": 5, "disagree": 0, "too_close_to_tell": 1}, "mean_difference": 0.282, "mean_absolute_difference_as_percent_of_the_mean_size": 24.6, "mean_absolute_difference_in_changes_between_members_as_percent_of_their_mean_size": 19.3}}}, {"quantity": "the saddle's energy from the gas, in eV", "methods_and_checks": ["Plane-wave PAW DFT on slabs in VASP 6.6.1, with no zero-point terms. A learned potential proposed the structures, r²SCAN+rVV10 converged them, and any other method is a single point on those. Where 17 saddles from the same search were set against experiments, mostly for small molecules on silicon and metals, r²SCAN+rVV10's energy from the gas was off by 0.38 eV on average (70% of their mean size), and too low in 16. Against seven measured activation energies of eliminations from silanes, halodisilanes and germanes in the gas, r²SCAN+rVV10 with zero-point terms was off by 0.18 eV on average (8%), and missed our mark on the changes between like reactions (0.28 eV off, or about 100% of their mean size). On those molecules ωB97M-V (7%) and CCSD(T) (5%) met our marks. The highest step of one atom's removal didn't predict the measured activation energies of eight whole etches of Si and SiO₂, and missed our mark. Three of those, all by halogens or their atoms, had a stage for which no path to a stable product was found, and the other five were off by 0.8 eV on average (about 80%). These checks, and any counts of repeated searches, are from calculations in our DFT code, another code. The quickest 26 of 28 steps that were searched afresh in both codes had the same sort of outcome, though in one a search found only a part of the path. Their r²SCAN+rVV10 barriers and other energies differed by a mean 0.018 eV (under 2%), and by at most 0.05 eV but for two reaction energies (0.13 and 0.28 eV), whose searches probably found different products. The other 2 weren't compared. RPBE has no dispersion term, so can put a state that dispersion binds, as it does a large adsorbed molecule, far too high. The methods' agreement is therefore also counted without it. A value “on a cluster” is a hybrid's on the slab, corrected to the named method on a cluster that is cut from it, and so isn't independent of that hybrid's."], "members": [{"member": "Ge(100)-(2×1), with one H on each dimer atom; site 1; (*Ge)₂(*GeH)GeH; bond to H", "r²SCAN+rVV10": 0.2, "CCSD(T) on a cluster": 0.78, "HSE06-D3(BJ)": 0.41, "rev-vdW-DF2": 0.18, "RPBE": 0.92, "ωB97M-V on a cluster": 0.6}, {"member": "Ge(110), with one H on each top Ge atom; site 1; (*Ge)(*GeH)₂GeH; bond to H", "r²SCAN+rVV10": 0.44, "CCSD(T) on a cluster": 1.06, "HSE06-D3(BJ)": 0.67, "rev-vdW-DF2": 0.41, "RPBE": 1.13, "ωB97M-V on a cluster": 0.86}, {"member": "Ge(111), with one H on each top Ge atom; site 1; (*Ge)₃GeH; bond to H", "r²SCAN+rVV10": 0.32, "CCSD(T) on a cluster": 0.93, "HSE06-D3(BJ)": 0.56, "rev-vdW-DF2": 0.3, "RPBE": 1.0, "ωB97M-V on a cluster": 0.74}, {"member": "Si(110), with one H on each top Si atom; site 1; (*Si)(*SiH)₂SiH; bond to H", "r²SCAN+rVV10": -0.09, "CCSD(T) on a cluster": 0.4, "HSE06-D3(BJ)": 0.1, "rev-vdW-DF2": -0.02, "RPBE": 0.7, "ωB97M-V on a cluster": 0.24}, {"member": "α-cristobalite SiO₂(101) with 4.9 Si–H per nm²; site 1; (*O)₃SiH; bond to H", "note": "Only a later part of the step has a saddle."}, {"member": "β-Si₃N₄(0001) with 6.0 Si–H and 6.0 NH per nm²; site 1; (*N)₂(*NH)SiH; bond to H", "note": "Only a part of the step has a saddle."}], "agreement": {"margin": 0.03, "all methods but CCSD(T) on a cluster and RPBE and ωB97M-V on a cluster": {"on_each_member's_sign": {"agree": 3, "disagree": 1}, "on_each_pair's_order": {"agree": 6, "disagree": 0}}, "all methods": {"on_each_member's_sign": {"agree": 3, "disagree": 1}, "on_each_pair's_order": {"agree": 6, "disagree": 0}}, "HSE06-D3(BJ) against r²SCAN+rVV10": {"on_each_member's_sign": {"agree": 3, "disagree": 1}, "on_each_pair's_order": {"agree": 6, "disagree": 0}, "mean_difference": 0.218, "mean_absolute_difference_as_percent_of_the_mean_size": 82.9, "mean_absolute_difference_in_changes_between_members_as_percent_of_their_mean_size": 9.9}, "rev-vdW-DF2 against r²SCAN+rVV10": {"on_each_member's_sign": {"agree": 3, "disagree": 0, "too_close_to_tell": 1}, "on_each_pair's_order": {"agree": 6, "disagree": 0}, "mean_difference": 0.0, "mean_absolute_difference_as_percent_of_the_mean_size": 13.3, "mean_absolute_difference_in_changes_between_members_as_percent_of_their_mean_size": 17.5}, "CCSD(T) on a cluster against r²SCAN+rVV10": {"on_each_member's_sign": {"agree": 3, "disagree": 1}, "on_each_pair's_order": {"agree": 6, "disagree": 0}, "mean_difference": 0.575, "mean_absolute_difference_as_percent_of_the_mean_size": 219.0, "mean_absolute_difference_in_changes_between_members_as_percent_of_their_mean_size": 24.6}, "RPBE against r²SCAN+rVV10": {"on_each_member's_sign": {"agree": 3, "disagree": 1}, "on_each_pair's_order": {"agree": 6, "disagree": 0}, "mean_difference": 0.72, "mean_absolute_difference_as_percent_of_the_mean_size": 274.3, "mean_absolute_difference_in_changes_between_members_as_percent_of_their_mean_size": 21.1}, "ωB97M-V on a cluster against r²SCAN+rVV10": {"on_each_member's_sign": {"agree": 3, "disagree": 1}, "on_each_pair's_order": {"agree": 6, "disagree": 0}, "mean_difference": 0.392, "mean_absolute_difference_as_percent_of_the_mean_size": 149.5, "mean_absolute_difference_in_changes_between_members_as_percent_of_their_mean_size": 17.0}}}, {"quantity": "the adsorption energy, in eV", "methods_and_checks": ["Plane-wave PAW DFT on slabs in VASP 6.6.1, with no zero-point terms. A learned potential proposed the structures, r²SCAN+rVV10 converged them, and any other method is a single point on those. Where 17 saddles from the same search were set against experiments, mostly for small molecules on silicon and metals, r²SCAN+rVV10's energy from the gas was off by 0.38 eV on average (70% of their mean size), and too low in 16. Against seven measured activation energies of eliminations from silanes, halodisilanes and germanes in the gas, r²SCAN+rVV10 with zero-point terms was off by 0.18 eV on average (8%), and missed our mark on the changes between like reactions (0.28 eV off, or about 100% of their mean size). On those molecules ωB97M-V (7%) and CCSD(T) (5%) met our marks. The highest step of one atom's removal didn't predict the measured activation energies of eight whole etches of Si and SiO₂, and missed our mark. Three of those, all by halogens or their atoms, had a stage for which no path to a stable product was found, and the other five were off by 0.8 eV on average (about 80%). These checks, and any counts of repeated searches, are from calculations in our DFT code, another code. The quickest 26 of 28 steps that were searched afresh in both codes had the same sort of outcome, though in one a search found only a part of the path. Their r²SCAN+rVV10 barriers and other energies differed by a mean 0.018 eV (under 2%), and by at most 0.05 eV but for two reaction energies (0.13 and 0.28 eV), whose searches probably found different products. The other 2 weren't compared. RPBE has no dispersion term, so can put a state that dispersion binds, as it does a large adsorbed molecule, far too high. The methods' agreement is therefore also counted without it. A value “on a cluster” is a hybrid's on the slab, corrected to the named method on a cluster that is cut from it, and so isn't independent of that hybrid's."], "members": [{"member": "Ge(100)-(2×1), with one H on each dimer atom; site 1; (*Ge)₂(*GeH)GeH; bond to H", "r²SCAN+rVV10": -1.04, "CCSD(T) on a cluster": -0.79, "HSE06-D3(BJ)": -0.92, "rev-vdW-DF2": -0.95, "RPBE": -0.17, "ωB97M-V on a cluster": -0.89}, {"member": "Ge(110), with one H on each top Ge atom; site 1; (*Ge)(*GeH)₂GeH; bond to H", "r²SCAN+rVV10": -0.9, "CCSD(T) on a cluster": -0.75, "HSE06-D3(BJ)": -0.85, "rev-vdW-DF2": -0.88, "RPBE": -0.49, "ωB97M-V on a cluster": -0.81}, {"member": "Ge(111), with one H on each top Ge atom; site 1; (*Ge)₃GeH; bond to H", "r²SCAN+rVV10": -0.9, "CCSD(T) on a cluster": -0.71, "HSE06-D3(BJ)": -0.83, "rev-vdW-DF2": -0.85, "RPBE": -0.32, "ωB97M-V on a cluster": -0.77}, {"member": "Si(110), with one H on each top Si atom; site 1; (*Si)(*SiH)₂SiH; bond to H", "r²SCAN+rVV10": -0.89, "CCSD(T) on a cluster": -0.74, "HSE06-D3(BJ)": -0.85, "rev-vdW-DF2": -0.86, "RPBE": -0.45, "ωB97M-V on a cluster": -0.81}, {"member": "α-cristobalite SiO₂(101) with 4.9 Si–H per nm²; site 1; (*O)₃SiH; bond to H", "note": "Its own record lists a doubt. Its path starts with one bond already parted, for which no saddle was located.", "r²SCAN+rVV10": -0.98, "CCSD(T) on a cluster": -0.79, "HSE06-D3(BJ)": -0.9, "rev-vdW-DF2": -0.89, "RPBE": -0.33, "ωB97M-V on a cluster": -0.84}, {"member": "β-Si₃N₄(0001) with 6.0 Si–H and 6.0 NH per nm²; site 1; (*N)₂(*NH)SiH; bond to H", "note": "Its own record lists a doubt.", "r²SCAN+rVV10": -1.2, "CCSD(T) on a cluster": -0.98, "HSE06-D3(BJ)": -1.11, "rev-vdW-DF2": -1.12, "RPBE": -0.56, "ωB97M-V on a cluster": -1.04}], "agreement": {"margin": 0.03, "all methods but CCSD(T) on a cluster and RPBE and ωB97M-V on a cluster": {"on_each_member's_sign": {"agree": 6, "disagree": 0}, "on_each_pair's_order": {"agree": 9, "disagree": 0, "too_close_to_tell": 6}}, "all methods": {"on_each_member's_sign": {"agree": 6, "disagree": 0}, "on_each_pair's_order": {"agree": 5, "disagree": 6, "too_close_to_tell": 4}}, "HSE06-D3(BJ) against r²SCAN+rVV10": {"on_each_member's_sign": {"agree": 6, "disagree": 0}, "on_each_pair's_order": {"agree": 11, "disagree": 0, "too_close_to_tell": 4}, "mean_difference": 0.075, "mean_absolute_difference_as_percent_of_the_mean_size": 7.6, "mean_absolute_difference_in_changes_between_members_as_percent_of_their_mean_size": 25.9}, "rev-vdW-DF2 against r²SCAN+rVV10": {"on_each_member's_sign": {"agree": 6, "disagree": 0}, "on_each_pair's_order": {"agree": 10, "disagree": 0, "too_close_to_tell": 5}, "mean_difference": 0.06, "mean_absolute_difference_as_percent_of_the_mean_size": 6.1, "mean_absolute_difference_in_changes_between_members_as_percent_of_their_mean_size": 27.3}, "CCSD(T) on a cluster against r²SCAN+rVV10": {"on_each_member's_sign": {"agree": 6, "disagree": 0}, "on_each_pair's_order": {"agree": 11, "disagree": 0, "too_close_to_tell": 4}, "mean_difference": 0.192, "mean_absolute_difference_as_percent_of_the_mean_size": 19.5, "mean_absolute_difference_in_changes_between_members_as_percent_of_their_mean_size": 34.6}, "RPBE against r²SCAN+rVV10": {"on_each_member's_sign": {"agree": 6, "disagree": 0}, "on_each_pair's_order": {"agree": 5, "disagree": 6, "too_close_to_tell": 4}, "mean_difference": 0.598, "mean_absolute_difference_as_percent_of_the_mean_size": 60.7, "mean_absolute_difference_in_changes_between_members_as_percent_of_their_mean_size": 145.9}, "ωB97M-V on a cluster against r²SCAN+rVV10": {"on_each_member's_sign": {"agree": 6, "disagree": 0}, "on_each_pair's_order": {"agree": 10, "disagree": 0, "too_close_to_tell": 5}, "mean_difference": 0.125, "mean_absolute_difference_as_percent_of_the_mean_size": 12.7, "mean_absolute_difference_in_changes_between_members_as_percent_of_their_mean_size": 28.8}}}, {"quantity": "the reaction energy, in eV", "methods_and_checks": ["Plane-wave PAW DFT on slabs in VASP 6.6.1, with no zero-point terms. A learned potential proposed the structures, r²SCAN+rVV10 converged them, and any other method is a single point on those. Where 17 saddles from the same search were set against experiments, mostly for small molecules on silicon and metals, r²SCAN+rVV10's energy from the gas was off by 0.38 eV on average (70% of their mean size), and too low in 16. Against seven measured activation energies of eliminations from silanes, halodisilanes and germanes in the gas, r²SCAN+rVV10 with zero-point terms was off by 0.18 eV on average (8%), and missed our mark on the changes between like reactions (0.28 eV off, or about 100% of their mean size). On those molecules ωB97M-V (7%) and CCSD(T) (5%) met our marks. The highest step of one atom's removal didn't predict the measured activation energies of eight whole etches of Si and SiO₂, and missed our mark. Three of those, all by halogens or their atoms, had a stage for which no path to a stable product was found, and the other five were off by 0.8 eV on average (about 80%). These checks, and any counts of repeated searches, are from calculations in our DFT code, another code. The quickest 26 of 28 steps that were searched afresh in both codes had the same sort of outcome, though in one a search found only a part of the path. Their r²SCAN+rVV10 barriers and other energies differed by a mean 0.018 eV (under 2%), and by at most 0.05 eV but for two reaction energies (0.13 and 0.28 eV), whose searches probably found different products. The other 2 weren't compared. RPBE has no dispersion term, so can put a state that dispersion binds, as it does a large adsorbed molecule, far too high. The methods' agreement is therefore also counted without it. A value “on a cluster” is a hybrid's on the slab, corrected to the named method on a cluster that is cut from it, and so isn't independent of that hybrid's."], "members": [{"member": "Ge(100)-(2×1), with one H on each dimer atom; site 1; (*Ge)₂(*GeH)GeH; bond to H", "r²SCAN+rVV10": -0.37, "CCSD(T) on a cluster": -0.22, "HSE06-D3(BJ)": -0.21, "rev-vdW-DF2": -0.4, "RPBE": -0.32, "ωB97M-V on a cluster": -0.29}, {"member": "Ge(110), with one H on each top Ge atom; site 1; (*Ge)(*GeH)₂GeH; bond to H", "r²SCAN+rVV10": -0.42, "CCSD(T) on a cluster": -0.25, "HSE06-D3(BJ)": -0.23, "rev-vdW-DF2": -0.45, "RPBE": -0.34, "ωB97M-V on a cluster": -0.32}, {"member": "Ge(111), with one H on each top Ge atom; site 1; (*Ge)₃GeH; bond to H", "r²SCAN+rVV10": -0.4, "CCSD(T) on a cluster": -0.24, "HSE06-D3(BJ)": -0.23, "rev-vdW-DF2": -0.41, "RPBE": -0.32, "ωB97M-V on a cluster": -0.31}, {"member": "Si(110), with one H on each top Si atom; site 1; (*Si)(*SiH)₂SiH; bond to H", "r²SCAN+rVV10": -1.01, "CCSD(T) on a cluster": -0.91, "HSE06-D3(BJ)": -0.82, "rev-vdW-DF2": -0.98, "RPBE": -0.85, "ωB97M-V on a cluster": -0.93}, {"member": "α-cristobalite SiO₂(101) with 4.9 Si–H per nm²; site 1; (*O)₃SiH; bond to H", "note": "Its own record lists a doubt.", "r²SCAN+rVV10": -1.5, "CCSD(T) on a cluster": -1.44, "HSE06-D3(BJ)": -1.32, "rev-vdW-DF2": -1.37, "RPBE": -1.24, "ωB97M-V on a cluster": -1.41}, {"member": "β-Si₃N₄(0001) with 6.0 Si–H and 6.0 NH per nm²; site 1; (*N)₂(*NH)SiH; bond to H", "note": "Its own record lists a doubt.", "r²SCAN+rVV10": -1.62, "CCSD(T) on a cluster": -1.52, "HSE06-D3(BJ)": -1.42, "rev-vdW-DF2": -1.49, "RPBE": -1.32, "ωB97M-V on a cluster": -1.52}], "agreement": {"margin": 0.03, "all methods but CCSD(T) on a cluster and RPBE and ωB97M-V on a cluster": {"on_each_member's_sign": {"agree": 6, "disagree": 0}, "on_each_pair's_order": {"agree": 12, "disagree": 0, "too_close_to_tell": 3}}, "all methods": {"on_each_member's_sign": {"agree": 6, "disagree": 0}, "on_each_pair's_order": {"agree": 12, "disagree": 0, "too_close_to_tell": 3}}, "HSE06-D3(BJ) against r²SCAN+rVV10": {"on_each_member's_sign": {"agree": 6, "disagree": 0}, "on_each_pair's_order": {"agree": 12, "disagree": 0, "too_close_to_tell": 3}, "mean_difference": 0.182, "mean_absolute_difference_as_percent_of_the_mean_size": 20.5, "mean_absolute_difference_in_changes_between_members_as_percent_of_their_mean_size": 2.7}, "rev-vdW-DF2 against r²SCAN+rVV10": {"on_each_member's_sign": {"agree": 6, "disagree": 0}, "on_each_pair's_order": {"agree": 13, "disagree": 0, "too_close_to_tell": 2}, "mean_difference": 0.0367, "mean_absolute_difference_as_percent_of_the_mean_size": 6.8, "mean_absolute_difference_in_changes_between_members_as_percent_of_their_mean_size": 13.0}, "CCSD(T) on a cluster against r²SCAN+rVV10": {"on_each_member's_sign": {"agree": 6, "disagree": 0}, "on_each_pair's_order": {"agree": 12, "disagree": 0, "too_close_to_tell": 3}, "mean_difference": 0.123, "mean_absolute_difference_as_percent_of_the_mean_size": 13.9, "mean_absolute_difference_in_changes_between_members_as_percent_of_their_mean_size": 7.7}, "RPBE against r²SCAN+rVV10": {"on_each_member's_sign": {"agree": 6, "disagree": 0}, "on_each_pair's_order": {"agree": 12, "disagree": 0, "too_close_to_tell": 3}, "mean_difference": 0.155, "mean_absolute_difference_as_percent_of_the_mean_size": 17.5, "mean_absolute_difference_in_changes_between_members_as_percent_of_their_mean_size": 18.4}, "ωB97M-V on a cluster against r²SCAN+rVV10": {"on_each_member's_sign": {"agree": 6, "disagree": 0}, "on_each_pair's_order": {"agree": 12, "disagree": 0, "too_close_to_tell": 3}, "mean_difference": 0.09, "mean_absolute_difference_as_percent_of_the_mean_size": 10.2, "mean_absolute_difference_in_changes_between_members_as_percent_of_their_mean_size": 1.6}}}]}